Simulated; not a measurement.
{"formula": "Ca2NiSn2", "space_group": "Pmmn", "property": "orbital make-up of the electronic states", "method": {"name": "r²SCAN, with Löwdin's projections of the states", "program": "our DFT code", "known_error": "In our tests on 61 crystals, our DFT code and VASP agreed within 0.05 eV on a centre and 1 point on a share nine times in ten, but another choice of orbitals often changes a share by 10 to 60% of itself, and typically moves a centre by 0.1 eV, or by 0.3 for an early metal's d and 0.7 for a metal's p."}, "notes": ["Our DFT code projects the states on free atoms' orbitals, made orthogonal by Löwdin's method, and our own script averages over energy, so counts and shares are approximate.", "A shell's centre is the mean energy of the middle 80% of its filled states, over all its element's atoms, and its marks are the means around their 10% and 90% points. Its count includes its share of the bonds, so a formally empty shell has one too.", "Energies are from the Fermi level, and states are counted down to −12 eV, or −17 for Sn 5s and Sn 5p. A shell may have gaps between its marks, so its centre is a mean and needn't be a level. Weight in a distant band can pull a mark far out, and the centre too.", "Densities of states are of both spins, and are converged to about 5%, except beside narrow peaks and in dips. Those at the Fermi level are averaged over about 0.1 eV, so beside a steep edge they take in its tail.", "The rest of the states lies in shells that aren't named, such as most elements' outer s, or in no orbital, as between the atoms. Most metals' empty p shells aren't projected on, so their neighbours' counts and shares take in part of that weight.", "The empty d shell of Ca is projected on for the shares, and not for the counts.", "The d shell of Ca is wide enough to take in part of the neighbours' states, so its weight at the Fermi level can be too high.", "These states are calculated without spin–orbit coupling, which would split Sn 5p."], "values": {"filled_shells": {"Ni 3d": {"electrons_per_atom": 9.0, "centre_eV": -1.57, "lower_mark_eV": -2.5, "upper_mark_eV": -0.8}, "Sn 5s": {"electrons_per_atom": 1.6, "centre_eV": -7.3, "lower_mark_eV": -8.8, "upper_mark_eV": -3.8}, "Sn 5p": {"electrons_per_atom": 3.6, "centre_eV": -2.14, "lower_mark_eV": -4.5, "upper_mark_eV": -0.5}}, "states_at_the_fermi_level_per_eV_per_atom": 0.47, "mean_states_per_eV_per_atom_in_ranges_from_the_fermi_level": {"−1.5 to 0 eV": 1.05, "−0.3 to 0 eV": 0.51, "0 to 0.3 eV": 0.42, "0 to 1.5 eV": 0.44}, "shares_at_the_fermi_level_percent": {"Sn 5p": 40, "Ca 3d": 27, "Ni 3d": 24, "Sn 5s": 2, "the rest": 7}, "states_at_the_fermi_level_per_eV_per_atom_of_its_element": {"Ca 3d": 0.32, "Ni 3d": 0.56, "Sn 5s": 0.027, "Sn 5p": 0.47}}, "structure": {"origin_choice": 2, "cell": {"a": 4.584, "b": 9.829, "c": 10.988}, "sites": [["Ca", "2a", 0.25, 0.25, 0.0503], ["Ca", "2a", 0.25, 0.25, 0.718], ["Ca", "4e", 0.25, 0.0602, 0.3643], ["Ni", "4e", 0.25, 0.5185, 0.8685], ["Sn", "2b", 0.25, 0.75, 0.4913], ["Sn", "2b", 0.25, 0.75, 0.7584], ["Sn", "4e", 0.25, 0.5876, 0.1029]], "relaxed_in": "r²SCAN", "starting_structure": "a calculated one from the Materials Cloud three-dimensional crystals database, as copied in the data set Massive Atomic Diversity"}, "ground_state": {"method": "r²SCAN", "program": "our DFT code", "energy_above_hull_meV_per_atom": 0, "magnetic_order": "none"}, "notes_on_the_results": {"notes": ["Within 1.5 eV of the Fermi level the density of states, per eV and atom and averaged over about 0.1 eV, is highest (2.17) at −1.35 eV. It stays above half of that from −2.28 to −1.07 eV, which reaches beyond those 1.5 eV. Within 1.5 eV of the Fermi level it is lowest (0.32) at +0.75 eV."]}, "run_times": {"this_property": ["Our DFT code, r²SCAN single point with density of states, 2 runs (20 atoms, 128 k-points, 588-point k-mesh for the density of states): 87 to 91 s each on 16 vCPUs (AMD EPYC).", "Of these, the runs added for the analysis of the shells (methods run: r²SCAN) used 23 vCPU-minutes.", "Of these, the runs added for the analysis of the Fermi level (methods run: r²SCAN) used 24 vCPU-minutes.", "A calculation may also rest on runs that weren't added for it."]}}